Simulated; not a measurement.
{"material": "amorphous Al₅₉Ge₄₁ oxide", "family": "silicate glasses and oxynitrides", "design": {"base": "Al", "second": "Ge", "second_percent": 41, "third": null, "third_percent": 0, "fourth": null, "fourth_percent": 0, "nitrogen": 0}, "nominal_atomic_percent": {"Al": 21.81, "Ge": 15.16, "O": 63.03}, "method": "One cell of this glass, which learned potentials quenched from the melt and DFT then relaxed. One cell's values scatter about the glass's. Springs kept the hot anions from pairing. So fast a quench leaves more disorder than a real glass has, and the composition may really crystallise or unmix. VASP then calculated the cells in r²SCAN+rVV10 at one k-point, without spin. A cell counts as relaxed if no force is over 0.15 eV/Å. A learned potential proposes how the ions follow a strain or a field, and directions in which it slides are pinned. That can leave one cell's modulus a fifth too high. The moduli are Voigt's averages, an upper bound. Neighbours are counted within 1.32 times the cation's usual distance to its three nearest anions, and their means are over the cations. The mean bond length averages each kind of bond's median. The formation energy is from the elements' crystals and molecules, whose runs had their own cutoff and k-meshes, with no correction. The electrons' responses are plain r²SCAN's. The spectrum is of independent electrons on a finer mesh, with the empty bands raised by HSE06's shift. Tauc's line is fitted where α is 30,000 to 200,000 per cm, and no gap is given where it ends well below the cells' lowest transitions. The index is at 633 nm, from ε∞ in a finite field, with that spectrum's dispersion.", "check_against_measurements": {"summary": "Against measurements on dense films and bulk glasses of oxides and oxynitrides, this method's mean error, and its root-mean-square error in a change, were: density 1% low and 5% (45 cases); Young's modulus 18% low and 21% (29 cases); index 1% high and 3% (34 cases); dielectric constant κ 3% low and 37% (76 cases); Tauc gap 13% low and 23% (31 cases, and 1 with no value). Over amorphous materials of all sorts, they were 1% high and 2% for 50 bond lengths, and 1% high and 13% for 53 coordination numbers. No formation energy or thermal conductivity was compared.", "properties": {"density": {"bar": "met", "least_change_taken_as_resolved": "12%"}, "Young's modulus": {"bar": "missed, with an error in a change of 21% (23% among films), against a bar of 11% and 64% for predicting no change", "least_change_taken_as_resolved": "26%"}, "refractive index": {"bar": "missed, with an error in a change of 4.1% among films, against a bar of 3.5% and 19% for predicting no change", "least_change_taken_as_resolved": "7%"}, "dielectric constant κ": {"bar": "missed, with an error in a change of 37% (45% among films), against a bar of 15% and 90% for predicting no change", "least_change_taken_as_resolved": "57%"}, "Tauc gap": {"bar": "missed, with an error in a change of 23%, against a bar of 9% and 39% for predicting no change", "least_change_taken_as_resolved": "26%"}, "mean bond length": {"bar": "missed, with an error in a change of 2.7% among films, against a bar of 2% and 22% for predicting no change", "least_change_taken_as_resolved": "4%"}, "mean coordination number": {"bar": "missed, with an error in a change of 13% (15% among films), against a bar of 10% and 69% for predicting no change", "least_change_taken_as_resolved": "17%"}}}, "atoms_in_the_cell": {"Al": 22, "Ge": 15, "O": 63}, "density_g_per_cm3": 3.728, "youngs_modulus_gpa": 113.03, "mean_coordination": 4.459, "mean_bond_length_angstrom": 1.796, "formation_energy_ev_per_atom": -2.524, "static_dielectric_constant": 8.953, "refractive_index": 1.713, "tauc_gap_ev": 4.447, "bulk_modulus_gpa": 90.909, "shear_modulus_gpa": 43.716, "electronic_dielectric_constant": 2.877, "hse06_gap_between_levels_at_gamma_ev": 3.692, "failures": [], "structure_from_the_learned_potential": {"cubic_cell_side_angstrom": 10.637, "positions_angstrom": {"Al": [[7.792, 8.348, 3.756], [6.857, 8.434, 6.52], [3.714, 1.95, 5.291], [10.328, 1.192, 9.174], [6.754, 2.925, 6.476], [6.123, 5.268, 7.772], [2.095, 1.948, 7.529], [3.595, 4.682, 3.483], [10.537, 7.039, 9.798], [3.816, 5.789, 0.881], [1.702, 9.509, 8.827], [0.431, 4.34, 4.311], [7.584, 10.011, 9.464], [9.215, 8.986, 1.134], [8.522, 0.405, 5.335], [5.707, 2.047, 3.618], [0.263, 4.036, 9.232], [2.279, 9.257, 3.779], [2.408, 1.89, 2.737], [9.785, 2.99, 6.513], [0.284, 6.154, 6.933], [6.112, 5.915, 5.288]], "Ge": [[1.066, 6.463, 2.152], [3.061, 3.03, 10.232], [10.582, 2.892, 1.28], [4.032, 9.86, 7.26], [8.483, 2.557, 3.446], [5.102, 9.595, 4.25], [4.689, 8.804, 10.258], [1.665, 9.462, 1.191], [3.191, 4.975, 6.299], [9.605, 9.045, 7.565], [6.359, 10.537, 1.555], [7.341, 6.831, 10.392], [5.991, 2.414, 9.59], [6.5, 4.443, 1.667], [0.658, 0.576, 5.186]], "O": [[0.88, 2.976, 2.785], [2.612, 2.21, 1.019], [1.294, 0.562, 8.549], [8.98, 7.6, 10.515], [6.876, 3.613, 3.211], [5.352, 9.451, 6.077], [6.839, 7.035, 4.238], [6.966, 4.646, 6.184], [2.637, 9.3, 10.36], [6.436, 3.565, 0.187], [0.086, 9.622, 0.61], [2.658, 5.709, 2.226], [4.607, 0.588, 4.097], [9.277, 10.431, 9.009], [4.848, 9.954, 0.914], [8.894, 2.773, 1.794], [2.165, 4.6, 4.569], [7.297, 5.975, 1.296], [9.488, 3.405, 4.562], [3.475, 4.669, 10.309], [0.132, 4.314, 0.311], [4.341, 7.216, 0.13], [10.559, 4.596, 6.186], [6.404, 3.32, 8.159], [4.277, 2.046, 9.455], [7.755, 9.366, 5.246], [1.56, 8.192, 2.536], [5.987, 1.508, 1.922], [7.897, 10.127, 0.76], [9.766, 7.496, 6.704], [7.436, 1.259, 4.035], [7.779, 8.987, 7.907], [3.453, 0.815, 6.8], [9.865, 0.794, 4.176], [7.152, 5.786, 9.089], [5.48, 2.412, 5.427], [3.824, 8.511, 3.981], [4.895, 5.024, 2.102], [2.23, 10.566, 2.45], [1.806, 3.113, 8.931], [6.149, 6.902, 6.796], [2.137, 1.41, 4.463], [6.42, 9.418, 3.039], [4.465, 5.365, 4.891], [0.028, 1.585, 0.178], [9.904, 2.819, 8.391], [6.556, 8.424, 10.166], [10.624, 5.706, 3.224], [6.77, 0.896, 9.577], [2.011, 6.188, 6.726], [0.973, 6.905, 0.485], [0.293, 8.455, 8.762], [1.376, 9.633, 5.159], [0.616, 1.901, 6.408], [9.1, 8.405, 2.705], [9.852, 10.369, 6.438], [3.908, 2.856, 3.448], [4.408, 5.108, 7.561], [4.98, 9.651, 8.72], [8.252, 1.957, 6.38], [10.631, 5.693, 8.681], [3.001, 3.146, 6.484], [2.7, 8.864, 7.578]]}}, "structure_relaxed_by_dft": {"cubic_cell_side_angstrom": 10.623, "positions_angstrom": {"Al": [[7.783, 8.307, 3.734], [6.83, 8.445, 6.536], [3.706, 1.949, 5.287], [10.313, 1.198, 9.166], [6.74, 2.917, 6.468], [6.123, 5.272, 7.746], [2.09, 1.95, 7.516], [3.587, 4.677, 3.483], [10.528, 7.037, 9.788], [3.817, 5.777, 0.89], [1.695, 9.5, 8.817], [0.425, 4.333, 4.318], [7.585, 9.994, 9.467], [9.221, 8.976, 1.138], [8.491, 0.384, 5.314], [5.698, 2.046, 3.613], [0.255, 4.039, 9.218], [2.284, 9.246, 3.778], [2.407, 1.884, 2.74], [9.76, 2.989, 6.509], [0.277, 6.154, 6.927], [6.12, 5.897, 5.245]], "Ge": [[1.057, 6.451, 2.155], [3.049, 3.024, 10.22], [10.575, 2.89, 1.285], [4.013, 9.84, 7.245], [8.486, 2.523, 3.454], [5.11, 9.58, 4.229], [4.672, 8.798, 10.249], [1.677, 9.446, 1.19], [3.189, 4.979, 6.3], [9.588, 9.041, 7.557], [6.359, 10.542, 1.541], [7.331, 6.829, 10.379], [5.981, 2.411, 9.584], [6.509, 4.434, 1.681], [0.643, 0.576, 5.177]], "O": [[0.88, 2.969, 2.799], [2.581, 2.206, 1.02], [1.289, 0.567, 8.537], [8.976, 7.605, 10.499], [6.873, 3.602, 3.23], [5.339, 9.445, 6.067], [6.845, 6.964, 4.146], [6.956, 4.632, 6.165], [2.652, 9.282, 10.335], [6.422, 3.584, 0.179], [0.1, 9.615, 0.602], [2.651, 5.69, 2.228], [4.596, 0.587, 4.081], [9.271, 10.42, 8.992], [4.84, 9.956, 0.917], [8.88, 2.802, 1.801], [2.157, 4.596, 4.57], [7.315, 5.964, 1.295], [9.48, 3.389, 4.576], [3.467, 4.665, 10.297], [0.143, 4.316, 0.312], [4.349, 7.203, 0.148], [10.539, 4.595, 6.187], [6.395, 3.315, 8.147], [4.265, 2.033, 9.441], [7.727, 9.327, 5.233], [1.569, 8.178, 2.54], [5.979, 1.53, 1.911], [7.909, 10.122, 0.766], [9.748, 7.494, 6.686], [7.411, 1.232, 4.024], [7.76, 8.981, 7.91], [3.439, 0.815, 6.789], [9.833, 0.796, 4.145], [7.161, 5.802, 9.053], [5.471, 2.393, 5.426], [3.828, 8.492, 3.975], [4.893, 5.005, 2.107], [2.236, 10.556, 2.452], [1.79, 3.111, 8.916], [6.157, 6.894, 6.744], [2.131, 1.405, 4.464], [6.426, 9.399, 3.016], [4.465, 5.353, 4.885], [0.01, 1.575, 0.188], [9.876, 2.821, 8.386], [6.549, 8.426, 10.167], [10.594, 5.687, 3.221], [6.748, 0.883, 9.583], [2.003, 6.192, 6.728], [0.984, 6.902, 0.484], [0.295, 8.443, 8.75], [1.366, 9.615, 5.154], [0.606, 1.905, 6.403], [9.114, 8.39, 2.709], [9.825, 10.358, 6.409], [3.899, 2.851, 3.452], [4.405, 5.118, 7.567], [4.977, 9.616, 8.692], [8.232, 1.941, 6.363], [10.61, 5.694, 8.67], [3.002, 3.146, 6.484], [2.675, 8.845, 7.556]]}}, "run_times": ["melt and quench on the learned potential PET-MAD-S 1.6 (with VASP's single points, to correct its pressure), 6 runs (100 to 103 atoms): 3,358 to 7,110 s each on 4 vCPUs (AMD EPYC, Intel Xeon).", "r²SCAN+rVV10 relaxation in VASP, 6 runs (100 to 103 atoms): 318 to 709 s each on 16 vCPUs (AMD EPYC, Intel Xeon).", "r²SCAN response to a field in VASP, 4 runs (100 to 103 atoms): 975 to 1,806 s each on 16 vCPUs (AMD EPYC, Intel Xeon).", "r²SCAN+rVV10 force constants in VASP, 4 runs (100 to 103 atoms): 862 to 982 s each on 16 vCPUs (AMD EPYC, Intel Xeon).", "r²SCAN+rVV10 elastic constants in VASP, with no result: 2,014 s on 16 vCPUs (Intel Xeon).", "HSE06 levels in VASP, 4 runs (100 to 103 atoms): 139 to 210 s each on 16 vCPUs (AMD EPYC, Intel Xeon).", "r²SCAN optical spectrum in VASP, 4 runs (100 to 103 atoms): 459 to 1,032 s each on 16 vCPUs (AMD EPYC, Intel Xeon).", "r²SCAN+rVV10 elastic constants in VASP, 5 runs (100 to 103 atoms): 1,104 to 2,009 s each on 16 vCPUs (AMD EPYC, Intel Xeon)."]}